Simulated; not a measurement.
{"formula": "Sr2PuBr6", "space_group": "C2/m", "property": "one free layer's structure and bands, and the energy to peel it off the crystal", "method": {"name": "r²SCAN+rVV10, with HSE06 for the gap that is marked so", "program": "dft", "known_error": "Layers with moments or a Hubbard U are all but untested against measurement, and in our tests of r²SCAN+rVV10 on others its exfoliation energies lay within the wide scatter of measurements for three crystals and 35% under the one measurement for a fourth, the gaps of 11 monolayers were on average a fifth narrower than tunnelling spectra give on a substrate (which itself narrows them), and the ionisation energies of three dichalcogenides were within 0.15 eV of the usual values on a substrate, so that with the narrow gaps their affinities came out 0.4 to 0.6 eV too large, while wide-gap BN's ionisation energy was 1.5 eV too small. Those tests were all without HSE06."}, "notes": ["Here k is in the reciprocal vectors of the layer's cell.", "The f electrons may fill other orbitals in each run in HSE06 or with spin–orbit coupling, which isn't checked, so those gaps are less sure.", "The layer's other figures leave out spin–orbit coupling.", "The free layer keeps the order of spins that it has within the crystal, and no other was tried.", "With f moments and little or no gap, the free layer can settle with other f orbitals filled than the crystal has, which isn't checked directly, and which probably made an exfoliation energy about 75% too large in one test.", "The shortest contact between the crystal's layers is Br–Br.", "The layer was relaxed with about 14 Å of vacuum between its images, keeping its symmetry, and wasn't tested for distortions or unstable vibrations. Its cell is converged to about 0.3% by its stress, with any steps made between relaxations in fixed cells.", "The space group and the ground state are the bulk crystal's, as are the sizes of the errors in the later notes, though their warnings about the method hold for the layer too.", "The remaining notes are on the crystal's structure and ground state.", "A partly filled 5f shell has several states in r²SCAN, and a calculation can end in one that is up to 0.1 eV per atom above the lowest, with another gap and another ranking of the magnetic orders. In our tests, r²SCAN put plutonium's dihalides, Pu₂Cl₅ and Pu₂Br₅ 50 to 150 meV per atom below mixtures of the metal and the trihalide. That is doubtful, since a study of the phase diagram of Pu and PuCl₃ found no lower chloride (Los Alamos report LADC-5728).", "r²SCAN puts the filled 5f levels of plutonium too high and the empty ones too low, so the real gap may be much wider than r²SCAN's, as it was by 1.5 to 2 eV in our tests of three dioxides.", "With spin–orbit coupling a gap in r²SCAN+rVV10 is usually too narrow, so it needn't be nearer the real one than the gap without.", "r²SCAN+rVV10 can choose the wrong magnetic order, or give one to a crystal that really has none."], "caution": "Some of these results are doubtful; see the notes after them.", "structure": {"free_layer": {"layer_group_in_its_standard_setting": "c2/m11", "cell": {"a": 4.469, "b": 11.893, "gamma": 100.83}, "columns": ["element", "x", "y", "height_Å", "moment_within_its_sphere_μB"], "atoms": [["Sr", 0.6659, 0.3318, -0.017, 0.01], ["Sr", 0.3341, 0.6682, 0.017, 0.01], ["Pu", 0.0, 0.0, 0.0, 5.54], ["Br", 0.223, 0.4461, -1.597, 0.0], ["Br", 0.5541, 0.1083, -1.593, -0.02], ["Br", 0.8901, 0.7803, -1.587, -0.01], ["Br", 0.1099, 0.2197, 1.587, -0.01], ["Br", 0.4459, 0.8917, 1.593, -0.02], ["Br", 0.777, 0.5539, 1.597, 0.0]], "relaxed_in": "r²SCAN+rVV10"}, "bulk_crystal": {"cell": {"a": 14.6, "b": 4.479, "c": 9.929, "beta": 95.83}, "sites": [["Sr", "4i", 0.3325, 0, 0.6697], ["Pu", "2a", 0, 0, 0], ["Br", "4i", 0.0256, 0, 0.305], ["Br", "4i", 0.309, 0, 0.3606], ["Br", "4i", 0.3606, 0, 0.9782]], "relaxed_in": "r²SCAN+rVV10", "starting_structure": "a calculated one from the Alexandria database"}}, "values": {"exfoliation_energy_meV_per_Å2": 9.7, "exfoliation_energy_meV_per_atom": 56, "exfoliation_energy_from_a_better_stacking_meV_per_Å2": 10.7, "layer_band_gap_eV": 0.42, "layer_gap_is_direct": null, "layer_least_direct_gap_within_one_spin_eV": 0.43, "layer_least_direct_gap_at": "k = (0, 0.5)", "layer_band_gap_hse06_eV": 1.63, "layer_band_gap_with_spin_orbit_eV": 0.08, "layer_ionisation_energy_eV": 3.19, "layer_electron_affinity_eV": 2.76, "layer_magnetic_order": "ferromagnetic", "layer_net_moment_μB_per_formula_unit": 6.0, "layer_thickness_between_outermost_nuclei_Å": 3.19, "layer_strain_when_freed_percent": {"least": -0.3, "greatest": -0.2}, "layer_spacing_in_the_crystal_Å": 6.16, "shortest_contact_between_layers_Å": 3.95}, "ground_state": {"method": "r²SCAN+rVV10", "program": "dft", "energy_above_hull_meV_per_atom": 69, "magnetic_order": "ferromagnetic", "kind_of_order_is_decided_in_this_method": false}, "notes_on_the_results": {"notes": ["By an estimate from runs of rigid layers, the crystal would gain 1.0 meV/Å² by sliding its layers to another stacking.", "The layer's gap comes out indirect, with its valence top at Γ and its conduction bottom at k = (0, 0.5), but by under 0.1 eV, too little for the method to settle.", "In HSE06, by the DFT code, at the same positions and without spin–orbit coupling, the layer's gap is 1.63 eV. The crystal's gap in HSE06 is 1.42 eV.", "In the DFT code's r²SCAN+rVV10, the layer's gap is 0.08 eV with spin–orbit coupling and 0.42 eV without. The gaps alone don't show whether it has inverted the bands. The run with the coupling was started with the spins along the layer's normal.", "The remaining notes are on the crystal's structure and ground state.", "The ground state's moments on plutonium are the spins alone, without the orbital moments that spin–orbit coupling brings. The real moments on plutonium, and their order, may be quite different, or they may vanish.", "The magnetic order is undecided, since the lowest states are too close to rank with confidence."]}, "run_times": {"this_property": ["r²SCAN+rVV10 single point, 10 runs (9 atoms, spin-polarised): from 43 s to 3.9 min (both of those: 126 k-points) on 16 vCPUs, summing to 17 min.", "r²SCAN+rVV10 relaxation in a fixed cell, 4 runs (9 atoms, 21 k-points, spin-polarised, cell with vacuum, 3 steps): 86 s to 2.2 min each on 16 vCPUs (Intel Xeon), summing to 7.2 min.", "r²SCAN+rVV10 single point with band energies, 5 runs (9 atoms, spin-polarised): from 72 s (20 k-points, bands at 11 k-points) to 3.4 min (21 k-points, bands at 25 k-points, cell with vacuum) on 16 vCPUs (Intel Xeon), summing to 9.6 min.", "HSE06 single point with band energies, 2 runs (9 atoms, 10 k-points, bands at 5 k-points, spin-polarised, cell with vacuum): 11 min each on 32 vCPUs (Intel Xeon).", "HSE06 single point with band energies, 2 runs (9 atoms, 30 k-points, bands at 4 k-points, spin-polarised): 5.0 to 6.2 min each on 16 vCPUs (Intel Xeon).", "PBEsol+U single point, 4 runs (9 atoms, spin-polarised): from 9 s (12 k-points) to 39 s (5 k-points, cell with vacuum) on 4 vCPUs (Intel Xeon), summing to 91 s.", "PBEsol+U search for the lowest filling of the orbitals, 2 runs (9 atoms, spin-polarised, light settings): 23 s (12 k-points) and 30 s (5 k-points, cell with vacuum) on 4 vCPUs (Intel Xeon).", "r²SCAN+rVV10+SOC single point with band energies, 2 runs (9 atoms, 20 k-points): 3.0 min (bands at 11 k-points) and 14 min (with a search for the band edges over many further k-points) on 16 vCPUs (Intel Xeon).", "Together these used 29 vCPU-hours."]}}